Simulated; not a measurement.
{"formula": "KZnF3", "space_group": "Pm-3m", "property": "the elastic constants, and the bulk, shear and Young's moduli", "method": {"name": "small strains, starting from the crystal as relaxed in LAK", "program": "VASP 6.6.1", "run_in": "LAK", "as_run": ["VASP strained the relaxed crystal, in LAK."], "in_general": "The cell is strained slightly along each independent direction, its atoms are relaxed, and the elastic constants are read from the stresses, in the ground state's own method and magnetic order. The moduli are Hill's means for a dense polycrystal at 0 K. They say how a perfect crystal gives at first, and nothing of when it yields or breaks. Our DFT code, VASP or ABINIT gives the forces and stresses, and our own scripts fit the constants to them. Outside our DFT code they also relax the atoms, and they correct VASP's stress for its cutoff."}, "notes": ["VASP strained the relaxed crystal, in LAK."], "structure": {"cell": {"a": 4.055}, "sites": [["K", "1a", 0, 0, 0], ["Zn", "1b", 0.5, 0.5, 0.5], ["F", "3c", 0, 0.5, 0.5]], "relaxed_in": "LAK", "starting_structure": "a measured one from the Crystallography Open Database"}, "values": {"bulk_modulus_in_GPa": 88, "shear_modulus_in_GPa": 40, "Young's_modulus_in_GPa": 105}, "notes_on_the_results": {"notes": ["Elastic constants in GPa (atoms relaxed under strains of about 1%): C₁₁ = 152, C₁₂ = 55.7, C₄₄ = 35.5.", "A polycrystal, by Hill's mean: bulk modulus 87.9 GPa, shear modulus 40.1 GPa, Young's modulus 105 GPa, Poisson's ratio 0.30."]}, "run_times": {"this_calculation": ["The learned potential PET-OMat, finite-difference Hessian to precondition DFT's relaxation, 2 runs (5 atoms): 1 s each on 4 vCPUs (AMD EPYC).", "VASP, LAK relaxation in a fixed cell for the elastic constants, 2 runs (5 atoms, 256 k-points, 1 step): 45 to 90 s each on 4 vCPUs (AMD EPYC).", "Together these used 9.1 vCPU-minutes."]}}